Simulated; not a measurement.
{"what": "Modifying a surface, as before an etch: added S, on bare NbN(100)", "coverage": "8 S atoms in the cell, which is 10.3 per nm², or 1 for each (1×1) cell of the unreconstructed face", "series": "The coverage changes, through 1, 2, 4, 6, 8 and 12 in the cell.", "method": "Plane-wave PAW DFT in our DFT code, with a smooth cutoff centred on 570 eV, a shifted 4×4 mesh, a dipole correction, and Gaussian smearing of 0.2 eV, extrapolated to zero. Slabs and gases were relaxed in r²SCAN+rVV10. RPBE and rev-vdW-DF2 are single points on the r²SCAN+rVV10 structures and lattice, and of those only rev-vdW-DF2 has dispersion. The cell keeps the untreated lattice, so a modified layer can be strained. Energies have no zero-point, thermal or spin–orbit terms, and none is a barrier. Each slab's energy had a search for lower electronic states, spin-polarised ones included. Each gas is the lowest of a few shapes, in each functional's own lowest spin, which needn't be the measured ground state.", "starting_surface": "Nb₃₂N₃₂, over 77.5 Å². The slab was cut from the bulk crystal, with 4 atomic layers. The lowest 2 are held at the bulk's places.", "search": "Basin hopping with short anneals, on the learned potentials PET-MAD-XS and PET-MAD-S (1.6), which have no spin, tried 13,748 structures, with the added atoms on the surface, in its bonds and beneath it. From the lowest, 400 more were tried on another learned potential. The lowest structures at a neighbouring coverage (after a further search) and with other added elements were also tried here, first on a learned potential. The surface's own atoms could move, but none was added or lost. A structure didn't count if a molecule had come off, if two like added atoms had bonded, if one lay among the held atoms, or if it stood over 6 Å above the starting top. DFT calculated 11 of them and relaxed 4, with PET-MAD-S choosing the optimiser's steps. DFT ranked them without spin, apart from the few that had a search for lower states, and then tried 5 of the others again with spin. The lowest in this cell needn't be the real surface's form, nor one that it can reach.", "known_errors": "This surface's values haven't been checked against measurements. On elemental metals, r²SCAN+rVV10 overbound 14 measured adatoms by a mean 12% of their bonds (0.41 eV), and RPBE erred by 5%. Against nine measured enthalpies of reactions among main-group gases, the bare electronic energies were off by a mean 2% (0.16 eV) in r²SCAN+rVV10, 8% in RPBE, 5% in rev-vdW-DF2 and 2% in HSE06. Against four of tungsten's fluorides, which also lack spin–orbit coupling, r²SCAN+rVV10 overbound by a mean 7% (0.9 eV). Removal energies haven't been checked against measurements, and aren't etch rates. They can jump by several eV between coverages, with how well the hole heals. Of about 1,600 whose remaining atoms another calculation also reached, a fifth were over 10% lower with the rest in its lowest known form. RPBE's removal energies can be far below the others'. In one test each on Si, TiN and HfO₂, relaxing the slabs in RPBE at its own volume raised them by 1, 5 and 19% (up to 0.65 eV), which closed under a fifth of that difference. A second search, twice as hard and from another seed, ended over 0.05 eV a cell above or below the first in 3 of 78 plain overlayers, and in 33 of 76 rebuilt layers. Those 33 differed by a median 3% of the mean reaction energy (0.04 eV), and four by over 10%. On the same structures and one k-point, VASP differed from our DFT code by a mean 0.7% in both 173 reaction energies (0.01 eV) and 100 removal energies (0.03 eV). Lower structures can still have been missed. A rebuilt layer's shift of levels depends on the structure that its search ended in, which all the methods share. In 76 such layers a second search moved it by a mean 22% (0.24 eV) in r²SCAN+rVV10, and by up to 2 eV, with a change of sign. It moved 78 plain overlayers' shifts by a mean 4%, and seven of those by 0.05 to 0.5 eV.", "doubts": ["Some of these results are doubtful; see the notes after them."], "lowest_structure_in_r²SCAN+rVV10": "Back bonds broken in the cell: 12. Added atoms that lie beneath a neighbour: 0. Atoms other than H, N, O, S and halogens that lie over 1.2 Å from the starting places that they best match: 4 Nb (up to 1.9 Å). New bonds among the surface's own atoms: 4 Nb–N.", "reaction_energies_eV (negative is downhill)": [{"reaction": "1/2 S₂(g) → S(surface)", "mean_from_the_starting_surface": {"r²SCAN+rVV10": -2.29, "RPBE": -1.57, "rev-vdW-DF2": -2.08}, "methods_on_its_sign": "they agree", "mean_from_6_to_8_in_the_cell": {"r²SCAN+rVV10": -2.78, "RPBE": -1.81, "rev-vdW-DF2": -2.64}}, {"reaction": "S(g) → S(surface)", "mean_from_the_starting_surface": {"r²SCAN+rVV10": -4.71, "RPBE": -3.92, "rev-vdW-DF2": -4.54}, "methods_on_its_sign": "they agree"}, {"reaction": "H₂S(g) → S(surface) + H₂(g)", "mean_from_the_starting_surface": {"r²SCAN+rVV10": -1.47, "RPBE": -0.81, "rev-vdW-DF2": -1.31}, "methods_on_its_sign": "they agree"}], "taking_off_an_atom": {"about": "The energy to take one atom of the surface into the gas, alone or with ligands from within 5 Å. PET-MAD-S ranked up to 12 unlike atoms that have enough within that reach, mostly with only their own and the nearest others, and DFT relaxed what the easiest of those left behind. That had no further search, so each value is an upper bound on its reaction's energy in this cell. A lone atom was taken from a modified site. Bonds and moves are net changes, since a like atom can drop into the hole. Only these products were tried.", "from_this_surface": [{"leaves_as": "Nb(g)", "its_unpaired_electrons_in_r²SCAN+rVV10": 5, "energy_eV": {"r²SCAN+rVV10": 11.35, "RPBE": 10.01, "rev-vdW-DF2": 11.77}, "methods_on_the_sign": "they agree", "bonds_cut": {"Nb–N": 4, "Nb–S": 2}, "atoms_tried": 2, "largest_move_of_the_rest_Å": 0.38}], "from_the_starting_surface": [{"leaves_as": "Nb(g)", "its_unpaired_electrons_in_r²SCAN+rVV10": 5, "energy_eV": {"r²SCAN+rVV10": 8.64, "RPBE": 7.92, "rev-vdW-DF2": 9.38}, "methods_on_the_sign": "they agree", "bonds_cut": {"Nb–N": 5}, "atoms_tried": 1, "largest_move_of_the_rest_Å": 0.2}]}, "the_modified_layer": {"about": "All in r²SCAN+rVV10, as means over each group. For the surface's own atoms, two numbers are the values before and after the modification. Bonds are judged by distance. A back bond joins two of the starting surface's atoms, other than H and terminal groups, and counts as broken once it's 25% longer or another atom has gone into it. ICOHP (more negative for a stronger covalent bond, and not a bond energy) and the bond order ICOBI come from our DFT code's own, still provisional projection, and compare only between bonds of the same elements. Bader's charges are left out where their basins are in doubt. Löwdin's depend on the projection, and show only trends.", "added_atoms": [{"atoms": "4 S, bonded to 3 Nb", "height_over_those_Å": 1.56, "Bader_charge_e": -0.87, "Löwdin_charge_e": -0.3, "S–Nb": {"length_Å": 2.508, "range_Å": [2.47, 2.58], "ICOHP_eV": -3.45, "ICOBI": 0.64}}, {"atoms": "4 S, bonded to 2 Nb", "height_over_those_Å": 1.56, "Bader_charge_e": -0.79, "Löwdin_charge_e": -0.23, "S–Nb": {"length_Å": 2.382, "ICOHP_eV": -4.56, "ICOBI": 0.87}}], "lowest_and_highest_added_atom_over_the_starting_top_Å": [1.93, 2.37], "mean_distance_to_the_nearest_like_added_atom_Å": {"S": 3.11}, "the_surface's_atoms": [{"atoms": "4 Nb, bonded to 2 S of the added atoms", "rise_Å": 0.45, "Bader_charge_e": [1.81, 1.95], "change_of_Löwdin_charge_e": -0.01, "back_bonds_an_atom": {"before": 5.0, "kept": 4.0, "broken": 1.0}, "kept_back_bonds": {"to": "N", "length_Å": [2.182, 2.191], "ICOHP_eV": [-3.8, -3.67], "ICOBI": [0.579, 0.54]}}, {"atoms": "4 Nb, bonded to 3 S of the added atoms", "rise_Å": 1.12, "Bader_charge_e": [1.81, 2.1], "change_of_Löwdin_charge_e": 0.06, "back_bonds_an_atom": {"before": 5.0, "kept": 3.0, "broken": 2.0}, "kept_back_bonds": {"to": "N", "length_Å": [2.222, 2.143], "ICOHP_eV": [-3.57, -3.96], "ICOBI": [0.533, 0.559]}}], "broken_back_bonds_in_the_cell": 12}, "levels_eV": {"work_function_before_and_after": {"r²SCAN+rVV10": [3.18, 5.62], "RPBE": [3.0, 5.36], "rev-vdW-DF2": [3.56, 5.66]}, "its_change": {"r²SCAN+rVV10": 2.44, "RPBE": 2.36, "rev-vdW-DF2": 2.1}}, "other_structures": {"others_that_r²SCAN+rVV10_relaxed_to_within_0.01_to_0.2_eV_a_cell": 1, "some_with_other_sites_or_bonds (which needn't be the next lowest)": [{"r²SCAN+rVV10_energy_above_this_one_eV_a_cell": 0.09, "added_atoms": "8 S bonded to 4 Nb. Broken bonds of the surface's own: 24. New ones: 8."}]}, "structure": {"about": "Relaxed in r²SCAN+rVV10, in Cartesian Å, and without its 32 deepest atoms.", "cell": [[8.805, 0.0, 0.0], [0.0, 8.805, 0.0], [0.0, 0.0, 26.0]], "added": ["S 2.72 2.72 11.13", "S 7.12 7.12 11.13", "S 4.93 0.52 11.12", "S 0.53 4.93 11.12", "S 8.14 1.54 10.68", "S 3.74 5.94 10.68", "S 1.54 8.14 10.68", "S 5.94 3.74 10.68"], "others": ["Nb 3.18 0.98 9.57", "Nb 7.58 5.38 9.57", "Nb 0.98 3.18 9.57", "Nb 5.38 7.58 9.57", "Nb 2.12 6.53 8.91", "Nb 6.53 2.12 8.91", "Nb 4.32 4.32 8.90", "Nb 8.73 8.73 8.90", "N 2.21 4.41 8.47", "N 6.62 0.01 8.47", "N 4.41 2.21 8.47", "N 0.01 6.62 8.47", "N 3.56 7.96 8.43", "N 7.96 3.56 8.43", "N 5.76 5.76 8.43", "N 1.36 1.36 8.43", "Nb 6.67 4.46 6.95", "Nb 2.26 0.06 6.95", "Nb 0.06 2.26 6.95", "Nb 4.46 6.67 6.95", "N 2.24 6.64 6.54", "N 6.64 2.24 6.54", "N 0.04 0.04 6.54", "N 4.44 4.44 6.54", "Nb 2.17 4.38 6.44", "Nb 6.58 8.78 6.44", "Nb 8.78 6.58 6.44", "Nb 4.38 2.17 6.44", "N 4.42 0.02 6.28", "N 0.02 4.42 6.28", "N 2.22 2.22 6.28", "N 6.63 6.62 6.28"]}, "notes_on_the_results": {"doubts": ["In r²SCAN+rVV10 the work function of the slab's held back has moved by -0.34 eV (10%), so the slab is thin for this layer."]}, "run_times": ["r²SCAN+rVV10 relaxation of the starting surface in our DFT code, with other functionals' single points (64 atoms): 2,398 s on 16 vCPUs (Intel Xeon).", "r²SCAN+rVV10 relaxations of a gas in our DFT code, with other functionals' single points, 5 runs (1 to 3 atoms): 29 to 966 s each on 8 vCPUs (AMD EPYC).", "relaxations with the treatment undone, on the learned potential PET-MAD-S (1.6): 27 s on 32 vCPUs (AMD EPYC 9755).", "r²SCAN+rVV10 relaxations of the surfaces that products leave behind, in our DFT code, with other functionals' single points, 2 runs (63 to 71 atoms): 1,122 to 1,657 s each on 32 vCPUs (AMD EPYC 9755, Intel Xeon 6975P-C).", "basin hopping on the learned potentials PET-MAD-XS and PET-MAD-S (1.6), 3 runs (72 atoms): 932 to 1,385 s each on 16 vCPUs (AMD EPYC, Intel Xeon).", "random changes to structures, with no calculation, 2 runs: 6 to 16 s each on 4 vCPUs (AMD EPYC).", "relaxations with a learned potential, and not DFT, 5 runs (72 atoms): 1 to 34 s each on one shared H100.", "r²SCAN+rVV10 relaxations of a coverage's candidates in our DFT code, with other functionals' single points, 2 runs (72 atoms): 2,158 to 2,288 s each on 32 vCPUs (Intel Xeon 6975P-C)."]}